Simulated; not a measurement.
{"formula": "Mg3Rh2Ga9", "space_group": "Immm", "property": "Bader charges", "method": {"name": "r²SCAN, with Bader's analysis of the density", "program": "our DFT code", "known_error": "In our tests on over 100 crystals, our DFT code's and VASP's mean charges of an element differed by 0.01 e in the median, and by about 0.3 e at most, in perchlorates, where our DFT code's match a calculation with all the electrons."}, "notes": ["Sites are numbered by element in the order of the structure's list, and are given only where an element's atoms differ by 0.05 e or more.", "A Bader charge is not an oxidation state: in a salt it's usually smaller, and in an alloy it also counts how the atoms share the space.", "Our own script averages the atoms' charges, and gives any maximum of the density on a bond between two like atoms of a non-metal or metalloid to those atoms.", "Electrons between the atoms, as in an electride, count as an atom's unless the density has a maximum there."], "values": {"mean_charges_e": {"Mg": 1.6, "Rh": -1.07, "Ga": -0.3}, "charges_of_unlike_sites_e": {"Ga1": 0.22, "Ga2": -0.14, "Ga3": -0.58}, "mean_basin_volumes_Å3": {"Mg": 6.5, "Rh": 20.5, "Ga": 19.1}}, "structure": {"cell": {"a": 4.1, "b": 9.728, "c": 11.659}, "sites": [["Mg", "2a", 0, 0, 0], ["Mg", "4i", 0, 0, 0.2977], ["Rh", "4h", 0, 0.1593, 0.5], ["Ga", "2d", 0.5, 0, 0.5], ["Ga", "8l", 0, 0.287, 0.139], ["Ga", "8l", 0, 0.369, 0.3562]], "relaxed_in": "r²SCAN", "starting_structure": "a calculated one from the Alexandria database"}, "ground_state": {"method": "r²SCAN", "program": "our DFT code", "energy_above_hull_meV_per_atom": 43, "magnetic_order": "none"}, "run_times": {"this_property": ["Our DFT code, r²SCAN single point with Bader charges (14 atoms, 375 k-points): 15 s on 16 vCPUs (AMD EPYC)."]}}